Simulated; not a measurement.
{"formula": "SrEu(CN2)Br2", "space_group": "Cm", "property": "Bader charges", "method": {"name": "r²SCAN, with Bader's analysis of the density", "program": "our DFT code", "known_error": "In our tests on over 100 crystals, our DFT code's and VASP's mean charges of an element differed by 0.01 e in the median, and by about 0.3 e at most, in perchlorates, where our DFT code's match a calculation with all the electrons."}, "notes": ["A Bader charge is not an oxidation state: in a salt it's usually smaller, and in an alloy it also counts how the atoms share the space.", "Our own script averages the atoms' charges, and gives any maximum of the density on a bond between two like atoms of a non-metal or metalloid to those atoms.", "The remaining notes are on the crystal's structure and ground state.", "r²SCAN can make the volume of a compound of divalent Eu 5% too small.", "r²SCAN puts europium's filled 4f states too high, so the real gap may be much wider than r²SCAN's.", "r²SCAN can choose the wrong magnetic order, or give one to a crystal that really has none."], "caution": "The crystal's structure or ground state is in some doubt; see the notes after the results.", "values": {"mean_charges_e": {"Sr": 1.61, "Eu": 1.58, "C": 1.71, "N": -1.66, "Br": -0.79}, "mean_basin_volumes_Å3": {"Sr": 18.8, "Eu": 20.6, "C": 6.6, "N": 18.3, "Br": 37.7}}, "structure": {"cell": {"a": 9.924, "b": 4.312, "c": 7.496, "beta": 97.33}, "sites": [["Sr", "2a", 0, 0, 0], ["Eu", "2a", 0.3622, 0, 0.5709], ["C", "2a", 0.6807, 0, 0.7833], ["N", "2a", 0.5664, 0, 0.8305], ["N", "2a", 0.7951, 0, 0.7359], ["Br", "2a", 0.0528, 0, 0.4387], ["Br", "2a", 0.3104, 0, 0.1374]], "relaxed_in": "r²SCAN", "starting_structure": "a calculated one from the Open Quantum Materials Database"}, "ground_state": {"method": "r²SCAN", "program": "our DFT code", "energy_above_hull_meV_per_atom": 1, "magnetic_order": "ferromagnetic", "kind_of_order_is_decided_in_this_method": false}, "notes_on_the_results": {"notes": ["The remaining notes are on the crystal's structure and ground state.", "The magnetic order is undecided, since the lowest states are too close to rank with confidence.", "The gap depends on the order: in r²SCAN and on the same k-points, another state, with opposed spins and no net moment, has a gap that is 0.09 eV wider."]}, "run_times": {"this_property": ["Our DFT code, r²SCAN single point with Bader charges (7 atoms, 288 k-points, spin-polarised): 43 s on 16 vCPUs (Intel Xeon)."]}}